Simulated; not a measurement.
{"formula": "Li2IrPdN", "space_group": "P4/mmm", "property": "Mössbauer parameters", "of": {"nucleus": "193Ir"}, "method": {"name": "r²SCAN", "program": "dft", "known_error": "These runs use's own PAW data, which differ from the ground state's."}, "notes": ["Spin–orbit coupling is left out, which can move the gradients at and beside Ir. In our tests it moved some heavy elements' by next to nothing, and Bi's in Bi₂Se₃ by over half."], "values": {"sites": {"Ir": {"isomer_shift_mm_per_s": 0.92, "quadrupole_splitting_mm_per_s": -5.46, "Vzz_1e21_V_per_m2": -35.4, "asymmetry": 0, "Vzz_axis": "along c (towards a neighbouring N)"}}}, "structure": {"cell": {"a": 4.009, "c": 3.74}, "sites": [["Li", "2e", 0, 0.5, 0.5], ["Ir", "1a", 0, 0, 0], ["Pd", "1c", 0.5, 0.5, 0], ["N", "1b", 0, 0, 0.5]], "relaxed_in": "r²SCAN", "starting_structure": "a calculated one from the Alexandria database"}, "ground_state": {"method": "r²SCAN", "program": "dft", "energy_above_hull_meV_per_atom": 20, "magnetic_order": "none"}, "notes_on_the_results": {"notes": ["The parameters are for atoms at rest. Velocities are for the γ ray of 73 keV. The splitting has the sign of eQVzz, for the ground level's tabulated quadrupole moment Q of +751 mb (Stone, IAEA, INDC(NDS)-0833, 2021).", "By Löwdin's projections in the DFT code, Ir's d orbitals hold 7.79 electrons, and dxy + dx²−y² − (dxz + dyz)/2 − dz² is +0.94, with z along the axis of Vzz. These counts move charge from anions to cations, so they compare only between sites with like neighbours, and to about 0.03 electron. A positive imbalance makes Vzz more positive, but uneven p orbitals, which aren't counted, often outweigh it.", "The isomer shift is against Ir metal, from the density at the nucleus by a straight line that is fitted to the measured shifts of 7 sites. So few sites make the known error itself unsure, and five of them are complex ions, which we calculated in salts of our own choice."]}, "run_times": {"this_property": ["r²SCAN single point with electric field gradients (5 atoms, 6,400 k-points): 14 s on 4 vCPUs (Intel Xeon).", "r²SCAN single point with electric field gradients on a coarser k-mesh as a check (5 atoms, 2,904 k-points): 20 s on 4 vCPUs (Intel Xeon).", "r²SCAN single point (5 atoms, 1,458 k-points): 12 s on 4 vCPUs (Intel Xeon).", "Together these used 3.1 vCPU-minutes."]}}